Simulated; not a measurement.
{"formula": "La3CoO6", "space_group": "Cmc2_1", "property": "a calculation that gave no result", "of": {"calculation": "a slab", "settings": {"faces": 3, "most_electrons": 3000, "hybrid_electrons": 1650, "states": true, "thickness": 12, "hybrid": true}, "face": "(2 2 1)", "cut": "2 of 2"}, "method": {"name": "a slab, for the crystal as relaxed in r²SCAN+U (U = 2.3 eV on Co)", "program": "dft"}, "notes": ["The remaining notes are on the crystal's structure and ground state.", "In our tests on oxides, the gap in r²SCAN with a U missed measured ones by 0.5 eV on average, and was about as often too wide as too narrow.", "r²SCAN+U can choose the wrong magnetic order, or give one to a crystal that really has none."], "caution": "Some of these results are doubtful; see the notes after them.", "structure": {"cell": {"a": 9.418, "b": 11.808, "c": 5.691}, "sites": [["La", "4a", 0, 0.1055, 0], ["La", "8b", 0.1972, 0.3898, 0.0411], ["Co", "4a", 0, 0.3144, 0.5754], ["O", "4a", 0, 0.2847, 0.2601], ["O", "4a", 0, 0.4524, 0.7223], ["O", "8b", 0.1514, 0.2403, 0.7472], ["O", "8b", 0.1593, 0.012, 0.2746]], "relaxed_in": "r²SCAN+U (U = 2.3 eV on Co)", "starting_structure": "a calculated one from the Open Quantum Materials Database"}, "ground_state": {"method": "r²SCAN+U", "program": "dft", "energy_above_hull_meV_per_atom": 9, "magnetic_order": "ferromagnetic"}, "notes_on_the_results": {"notes": ["Those differ slightly, which adds to the error of any difference between the runs, and can by itself fail a check.", "The slab of (2 2 1) gave no values. A run needed more time or memory than it was given."]}, "run_times": {"this_calculation": ["The learned potential PET-OMat, first guess at the structure, which DFT may not use (20 atoms): 9 s on 4 vCPUs (AMD EPYC).", "The learned potential PET-OMat, screening and relaxations of candidate slabs, 4 runs: from 59 s (at most 96 atoms, 1 face) to 7.0 min (at most 96 atoms, 12 faces) on 16 vCPUs (AMD EPYC), summing to 13 min.", "r²SCAN+U relaxation in a fixed cell, 6 runs (spin-polarised): from 38 s (20 atoms, 60 k-points, 5 steps) to 3.0 min (40 atoms, 6 k-points, cell with vacuum, 16 steps) on 16 vCPUs (AMD EPYC), summing to 12 min.", "r²SCAN+U single point, 3 runs (20 atoms, spin-polarised): from 50 s (48 k-points) to 59 s (60 k-points) on 4 vCPUs (AMD EPYC), summing to 2.7 min.", "r²SCAN+U single point, 5 runs (spin-polarised, cell with vacuum): from 25 s (40 atoms, 6 k-points) to 98 s (60 atoms, 12 k-points) on 16 vCPUs (AMD EPYC), summing to 4.8 min.", "r²SCAN+U single point with band energies (60 atoms, 12 k-points, bands at 29 k-points, spin-polarised, cell with vacuum): 4.5 min on 16 vCPUs (AMD EPYC).", "r²SCAN+U single point with band energies (20 atoms, 36 k-points, bands at 1 k-point, spin-polarised): 41 s on 4 vCPUs (AMD EPYC).", "HSE06 single point with band energies (20 atoms, 36 k-points, bands at 3 k-points, spin-polarised): 77 s on 16 vCPUs (AMD EPYC).", "HSE06 single point (40 atoms, 6 k-points, spin-polarised, cell with vacuum): 70 min on 16 vCPUs (AMD EPYC).", "r²SCAN+U single point, with its SCF unconverged, 3 runs (120 atoms, 6 k-points, spin-polarised, cell with vacuum): 51 to 63 min each on 32 vCPUs (AMD EPYC), summing to 2.8 h.", "r²SCAN+U single point, out of memory, 3 runs (120 atoms, spin-polarised, cell with vacuum): from 13 s (6 k-points) to 80 s (32 k-points) on 32 vCPUs, summing to 1.8 min.", "r²SCAN+U single point (120 atoms, 6 k-points, spin-polarised, cell with vacuum): 42 min on 32 vCPUs (AMD EPYC).", "Together these used 142 vCPU-hours."]}}